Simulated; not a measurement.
{"formula": "RbCu2MnCl8", "space_group": "P-1", "property": "magnetic ground state among collinear orders", "method": {"name": "r²SCAN+U+rVV10 (U = 1.7 eV on Mn)", "program": "dft", "known_error": "On oxides and halides with a U in our tests, it told rightly whether a magnet has a net moment or is an antiferromagnet in 158 of 184, missed measured ordered moments by 0.3 μB on average, and gave an order to 10 of 11 that really have none. Its competing phases and elements may have used any of our builds. Put on one zero, their energies agreed within 0.13 meV per atom in nine of ten, but about one magnetic run in fifty ended in another state."}, "notes": ["The moments are spins alone, and a site's is that within a sphere whose radius is about 0.4 of its atom's shortest bond.", "A label such as Cl1 counts that element's sites, in the structure's order.", "r²SCAN binds monovalent Cu in halides too weakly against divalent Cu and the metal, by 0.3 to 0.5 eV for each Cu atom in our tests against measurement. So it makes the real CuCl, CuBr and CuI unstable, and halides with less Cu too stable."], "caution": "Some of these results are doubtful; see the notes after them.", "structure": {"cell": {"a": 5.822, "b": 6.34, "c": 8.51, "alpha": 73.6, "beta": 77.04, "gamma": 86.08}, "sites": [["Rb", "1a", 0, 0, 0], ["Cu", "2i", 0.5444, 0.5017, 0.7962], ["Mn", "1g", 0, 0.5, 0.5], ["Cl", "2i", 0.1372, 0.5213, 0.7639], ["Cl", "2i", 0.2665, 0.7655, 0.3289], ["Cl", "2i", 0.29, 0.2439, 0.4503], ["Cl", "2i", 0.474, 0.2454, 0.0524]], "relaxed_in": "r²SCAN+U+rVV10 (U = 1.7 eV on Mn)", "starting_structure": "a calculated one from the Alexandria database"}, "values": {"magnetic_order": "antiferromagnetic", "kind_of_order_is_decided_in_this_method": true, "net_moment_μB_per_formula_unit": 0.0, "site_moments_μB": {"Cu": [0.59, -0.59], "Mn": [3.77, -3.77], "Cl1": [0.05, -0.05], "Cl2": [0.11, -0.11], "Cl3": [0.12, -0.12], "Cl4": [0.16, -0.16]}, "list_of_orders": [{"order": "the ground state's order (spins opposed in all of the Cu–Mn pairs at 3.23 Å, none of the Cu–Cu pairs at 3.38 Å, none of the Cu–Mn pairs at 4.47 Å and all of the Cu–Cu pairs at 6.32 Å)", "energy_meV_per_magnetic_atom": -5.2}, {"order": "spins opposed in all of the Cu–Mn pairs at 3.23 Å, none of the Cu–Cu pairs at 3.38 Å, all of the Cu–Mn pairs at 4.47 Å and all of the Cu–Cu pairs at 6.32 Å", "energy_meV_per_magnetic_atom": -4.4}, {"order": "spins opposed in all of the Cu–Mn pairs at 3.23 Å, all of the Cu–Cu pairs at 3.38 Å, all of the Cu–Mn pairs at 4.47 Å and all of the Cu–Cu pairs at 6.32 Å", "energy_meV_per_magnetic_atom": -2.1}, {"order": "Cu opposed to Mn (spins opposed in all of the Cu–Mn pairs at 3.23 Å, none of the Cu–Cu pairs at 3.38 Å, all of the Cu–Mn pairs at 4.47 Å and none of the Cu–Cu pairs at 6.32 Å)", "energy_meV_per_magnetic_atom": -1.1}, {"order": "parallel spins", "energy_meV_per_magnetic_atom": 0}]}, "ground_state": {"method": "r²SCAN+U+rVV10", "program": "dft", "energy_above_hull_meV_per_atom": 59}, "notes_on_the_results": {"notes": ["By their coarse meshes of k-points, the list's energies can be several meV off.", "The crystal's relaxation moved far from the starting structure.", "Spins are opposed in all of the Cu–Mn pairs at 3.23 Å and in none of the Cu–Cu pairs at 3.38 Å. The spins form (−1 1 1) layers 0.9 to 1.9 Å apart, three up and three down.", "This is the lowest state found from 20 collinear starts. The list's distances and energies, per Cu or Mn atom, are from rougher runs with fewer k-points, on the structure relaxed from parallel spins. With the full k-points, and relaxed only where that promised a gain, this state lies 5.2 meV per Cu or Mn atom below parallel spins. Relaxing this order promised next to no gain, so its structure is the one to which the parallel start relaxed. The list leaves out further states, from −1.9 up.", "The electrons with a U may settle in several states, and this is the lowest that a search found in this cell.", "The crystal has moments on Cu, which has no U, and in our tests on such compounds the gap in r²SCAN+U+rVV10 was typically a third of HSE06's."]}}